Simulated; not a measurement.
{"formula": "LaTi4Se8", "space_group": "R-3m", "property": "electric field gradients and quadrupole couplings", "method": {"name": "r²SCAN", "program": "dft", "known_error": "In our tests on 74 crystals, none a known magnet or with a U, 83 quadrupole couplings lay typically 10% from the measured ones, but small ones can be far off, and in four salts with nearly degenerate d orbitals Fe's Mössbauer splittings were mostly 1.6 to 3 times too large."}, "notes": ["The gradients are for atoms at rest. Vzz is the tensor's principal value of largest size. A coupling is the size of eQVzz/h, for the isotope's tabulated quadrupole moment Q (Stone, IAEA, INDC(NDS)-0833, 2021). A site's number counts its element's sites in the structure's order.", "The gradients are those of the magnetic state, whose order, uneven filling of the orbitals or slight distortion can give a site a gradient or an asymmetry that the structure's symmetry forbids. Where it makes a site's atoms differ, the largest is given. An NQR line leaves out the hyperfine field of that order, which would split it.", "The remaining notes are on the crystal's structure and ground state.", "Without a U, r²SCAN can turn an insulating sulfide or selenide with moments into a metal, as r²SCAN did GaV₄S₈ in our tests, though most such metals had no gap in HSE06 either.", "r²SCAN can give a metal moments that are too large, or that the real one lacks, and can choose the wrong order."], "caution": "The crystal's structure or ground state is in some doubt; see the notes after the results.", "values": {"sites": {"La": {"Vzz_1e21_V_per_m2": -7.26, "asymmetry": 0.0, "Vzz_axis": "along c", "isotope": "139La", "quadrupole_coupling_size_MHz": 36.2, "highest_NQR_line_MHz": 7.75}, "Ti1": {"Vzz_1e21_V_per_m2": -2.04, "asymmetry": 0.0, "isotope": "49Ti", "quadrupole_coupling_size_MHz": 12.2, "highest_NQR_line_MHz": 2.61}, "Ti2": {"Vzz_1e21_V_per_m2": -2.06, "asymmetry": 0.14, "isotope": "49Ti", "quadrupole_coupling_size_MHz": 12.3, "highest_NQR_line_MHz": 2.63}, "Se1": {"Vzz_1e21_V_per_m2": -3.36, "asymmetry": 0.0}, "Se2": {"Vzz_1e21_V_per_m2": -2.03, "asymmetry": 0.59}}}, "structure": {"cell": {"a": 7.309, "c": 21.145}, "sites": [["La", "3a", 0, 0, 0], ["Ti", "3b", 0, 0, 0.5], ["Ti", "9d", 0.5, 0, 0.5], ["Se", "6c", 0, 0, 0.2365], ["Se", "18h", 0.1629, 0.8371, 0.5717]], "relaxed_in": "r²SCAN", "starting_structure": "a calculated one from the Alexandria database"}, "ground_state": {"method": "r²SCAN", "program": "dft", "energy_above_hull_meV_per_atom": 29, "magnetic_order": "antiferromagnetic", "kind_of_order_is_decided_in_this_method": false}, "notes_on_the_results": {"notes": ["At Ti1, Ti2, Se1 and Se2, a coarser mesh of k-points may change the gradient by up to a quarter, or by 0.04 × 10²¹ V/m² where it is small.", "The remaining notes are on the crystal's structure and ground state.", "The magnetic order is undecided, since the lowest states are too close to rank with confidence."]}, "run_times": {"this_property": ["r²SCAN single point with electric field gradients, 2 runs (26 atoms, spin-polarised): 42 s (100 k-points) and 86 s (196 k-points) on 16 vCPUs (AMD EPYC)."]}}